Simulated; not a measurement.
{"formula": "La3V2N6", "space_group": "I4/mmm", "property": "dilute substitutional solute", "of": {"solute": "Cu"}, "method": {"name": "r²SCAN supercell, relaxed in a fixed cell and corrected for its strain", "program": "dft", "known_error": "In pure non-magnetic metals, plain r²SCAN missed 22 measured heats of solution by 0.13 eV on average and up to 0.5, 32 changes of volume by 0.6 Å³ and up to 3.8, with transition metals' the worst, and 18 bindings with a vacancy by 0.07 eV and up to 0.2, and all three heats at saturation were 0.3 to 0.7 eV too high; no compound was checked."}, "notes": ["One atom of Cu took the place of one of V or N or La in a supercell of 99 atoms that repeats every 11.7 Å, and the atoms were relaxed in the fixed cell. Each of five unlike sites was calculated.", "An element's sites are numbered in the order in which the structure lists them."], "structure": {"cell": {"a": 3.898, "c": 20.021}, "sites": [["La", "2a", 0, 0, 0], ["La", "4e", 0, 0, 0.1774], ["V", "4e", 0, 0, 0.3964], ["N", "4e", 0, 0, 0.3071], ["N", "8g", 0, 0.5, 0.0872]], "relaxed_in": "r²SCAN", "starting_structure": "a measured one from the Crystallography Open Database"}, "values": {"replaces": "V", "heat_of_solution_from_its_element_eV": 1.58, "chemical_potential_of_the_replaced_atom_for_that_heat_from_its_element_eV": -2.29, "heat_of_solution_at_saturation_eV": 1.58, "change_of_volume_Å3_per_solute_atom": 3.3}, "ground_state": {"method": "r²SCAN", "program": "dft", "energy_above_hull_meV_per_atom": 0, "magnetic_order": "none"}, "notes_on_the_results": {"notes": ["Its heat of solution on V is 1.58 eV, counted from fcc Cu (space group Fm-3m). That is for the growth of the host that favours the solute most, with a chemical potential, counted from the element at 0 K, of −2.29 eV for V, in equilibrium with N₂ gas at 1000 K and 1 bar and solid LaN from our own calculations. The heat would be 2.41 eV on N2, 2.86 eV on N1, 3.34 eV on La2 and 3.87 eV on La1, in the growth that favours each. So those differences needn't be site preferences. The Cu prefers the site of V to that of N2 by 1.73 eV where the host is grown poorest in V, the site of N2 to that of V by 0.69 eV where it is poorest in N, and the site of V to that of N2 by 1.12 eV where it is poorest in La. None of the compounds of Cu that were calculated would form first in that growth, so the heat at saturation is the same. The higher the heat at saturation, the less dissolves.", "With the Cu on V, relaxing moves the nearest atoms: 5 N by 0.17 Å outwards. The Cu ends 0.19 Å off the site, and as nearest neighbours has 5 N at 2.12 Å. By the cell's stress and the host's bulk modulus, each atom of Cu would swell the crystal by 3.3 Å³, or 24% of a mean atom's volume. The Cu has next to no moment.", "On N2 the Cu would change the volume by +11.1 Å³, ends 0.57 Å off the site, and has 2 N at 2.09 Å, 2 V at 2.33 Å and 1 La at 2.49 Å. On N1 it would change the volume by +9.8 Å³, and has 1 V at 2.33 Å and 1 La at 2.65 Å. On La2 it would change the volume by −0.8 Å³, ends 0.76 Å off the site, and has 4 N at 2.22 Å. On La1 it would change the volume by −2.4 Å³, ends 1.04 Å off the site, and has 4 N at 2.20 Å.", "No site between the atoms was calculated. Each cell was relaxed again after the Cu had been pushed 0.3 Å off its place, so that no symmetry could hold it. That lowered the cell's energy by 0.15 eV for the lone Cu on N2 and 0.64 eV for the lone Cu on La1, and the results above are for those forms. A lower form may still have been missed. Zero-point motion and the entropy of vibrations are left out."]}, "run_times": {"this_property": ["Choice of a supercell: 3 s on 16 vCPUs (AMD EPYC).", "r²SCAN single point, 3 runs (11 atoms, 1,125 k-points): 18 to 25 s each on 4 vCPUs (AMD EPYC), summing to 64 s.", "r²SCAN single point, 14 runs (99 atoms): from 50 s (16 k-points, spin-polarised) to 10 min (5×5×5 k-mesh) on 16 vCPUs (AMD EPYC), summing to 49 min.", "r²SCAN relaxation in a fixed cell, 18 runs (99 atoms, 16 k-points): from 38 s (5 steps) to 4.9 min (spin-polarised, 5 steps) on 16 vCPUs (AMD EPYC), summing to 31 min.", "Together these used 21 vCPU-hours.", "Its runs, timed or not, include those on the perfect crystal, but not any shared ones behind its elements' energies and its competing phases."]}}